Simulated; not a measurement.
{"formula": "RbHgF2", "space_group": "Pm", "property": "refractive index and optical absorption", "method": {"name": "r²SCAN by independent particles, moved to HSE06's gap, without excitons, local fields, phonons or spin–orbit coupling", "program": "dft", "known_error": "In our tests on 54 crystals with direct gaps over 1.2 eV, it missed the refractive index measured below the gap by 3% on average, while Abbe numbers were about a quarter too high, and absorption near the edge was often only half the measured."}, "notes": ["If p, d or f levels of Hg form a band edge, spin–orbit coupling mixes them, which can shrink the spread between polarisations.", "The onsets share the error of HSE06's gap. In our tests on 150 semiconductors to which it gave 1 to 4 eV, HSE06 missed the measured gap by 0.3 eV on average, and was up to about 1 eV too narrow in ionic ones.", "Coordinates of k are in the reciprocal axes of the conventional cell.", "The remaining notes are on the crystal's structure and ground state.", "The gap of a halide in r²SCAN is typically 25 to 35% too narrow, by our tests."], "caution": "The crystal's structure or ground state is in some doubt; see the notes after the results.", "structure": {"cell": {"a": 7.428, "b": 3.652, "c": 7.079, "beta": 105.39}, "sites": [["Rb", "1a", 0, 0, 0], ["Rb", "1b", 0.3805, 0.5, 0.6711], ["Hg", "1a", 0.5975, 0, 0.1831], ["Hg", "1a", 0.8913, 0, 0.4685], ["F", "1a", 0.1752, 0, 0.4129], ["F", "1a", 0.3489, 0, -0.0436], ["F", "1b", -0.002, 0.5, 0.6893], ["F", "1b", 0.7053, 0.5, -0.01]], "relaxed_in": "r²SCAN", "starting_structure": "a calculated one from the Alexandria database"}, "values": {"refractive_index_at_long_wavelengths": 1.7, "electronic_permittivity": 2.88, "refractive_index_at_589_nm": 1.74, "refractive_index_at_589_nm_by_polarisation": {"at 32° from c": 1.64, "along b": 1.69, "at 47° from a": 1.89}, "birefringence_at_long_wavelengths": 0.201, "birefringence_at_589_nm": 0.25, "abbe_number": 19, "onset_of_direct_absorption_at_1_per_μm_eV": 4.12, "onset_above_band_gap_eV": 1.02, "onset_of_direct_absorption_at_10_per_μm_eV": 4.28, "direct_absorption_at_589_nm_per_μm": 0, "efficiency_of_an_ideal_solar_cell_0.5_μm_thick_by_direct_absorption_percent": 0.0}, "ground_state": {"method": "r²SCAN", "program": "dft", "energy_above_hull_meV_per_atom": 56, "magnetic_order": "none"}, "notes_on_the_results": {"notes": ["Every transition is moved up by 0.93 eV, which makes the least direct gap 4.12 eV, as in HSE06. The band gap in HSE06 is 3.11 eV, and without phonons nothing is absorbed between the two.", "The transition across r²SCAN's least direct gap, at the zone-boundary point k = (0.5, 0, 0), is allowed: its Kane energy 2|p|²/m is 1.68 eV, as a mean over polarisations.", "Some polarisation reaches 1 per μm at 4.12 eV, and at 4.98 eV all of them do, a spread of 0.86 eV. The first polarisation lies at 34° from a and the last along b, 90° apart.", "Up to 11 eV, the mean ε₂, smoothed by 0.1 eV, has peaks of 3.6 at 5.4 eV, 2.2 at 7.1 eV and 1.3 at 9.2 eV.", "Sunlight (AM1.5G) offers 1.3 mA/cm² above the band gap of 3.11 eV, of which a film 500 nm thick on a mirror, with no reflection at its front, absorbs 0.0 by direct transitions. With only the radiative loss of a perfect absorber with that gap, a film's efficiency would be 0.0%. With so indirect a gap a real film also absorbs with a phonon's help, as silicon does, and could be far more efficient.", "The remaining notes are on the crystal's structure and ground state.", "The crystal's relaxation moved far from the starting structure."]}, "run_times": {"this_property": ["HSE06 single point with band energies (8 atoms, 48 k-points, bands at 4 k-points): 16 s on 16 vCPUs (Intel Xeon).", "r²SCAN single point with independent-particle optics (8 atoms, 80 k-points, 78 bands, k·p interpolation between the k-points): 57 s on 4 vCPUs (Intel Xeon).", "r²SCAN single point with independent-particle optics (8 atoms, 80 k-points, 1 k-point for the optics, 17 empty bands): 26 s on 4 vCPUs (Intel Xeon).", "Together these used 9.8 vCPU-minutes."]}}